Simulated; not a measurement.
{"formula": "U2PuO6", "space_group": "Immm", "property": "relaxed structure and formation energy", "method": {"name": "r²SCAN+U (U = 1 eV on uranium)", "program": "dft", "known_error": "On oxides and halides of Ce and uranium in our tests, it missed measured formation enthalpies by 0.04 eV per atom on average."}, "notes": ["A learned potential took the relaxation's first steps, and DFT finished it. No distortion of lower symmetry was looked for, except any that an order of spins or orbitals brings, so the crystal may be unstable against one.", "The values with spin–orbit coupling rest on a further run, with no atom moved and the spins started along c. All the others leave it out.", "The hull is built from a list of measured and predicted phases of these elements, in the same method. Most of those were relaxed by a learned potential and then loosely by DFT, which in a few left the potential's cell as it was.", "The energies of the metals with a U, and of O₂, F₂ and Cl₂, each have a shift that is fitted to measured formation enthalpies.", "The density takes Pu's mass number as 244.", "A label such as O1 counts that element's sites, in the structure's order.", "Our list of phases has no other structure of this formula, so none was compared.", "A partly filled 5f shell has several states in r²SCAN, and a calculation can end in one that is up to 0.1 eV per atom above the lowest, with another gap and another ranking of the magnetic orders.", "The moments on uranium and plutonium are the spins alone, without the orbital moment, which opposes the spin and is usually as large or larger. The real moments on uranium and plutonium, and their order, may be quite different, or they may vanish.", "Uranium and plutonium have no stable isotopes, so this crystal is radioactive.", "The formation energy isn't corrected for spin–orbit coupling.", "r²SCAN+U can choose the wrong magnetic order, or give one to a crystal that really has none."], "caution": "Some of these results are doubtful; see the notes after them.", "structure": {"cell": {"a": 3.864, "b": 5.44, "c": 11.563}, "sites": [["U", "4i", 0, 0, 0.3339], ["Pu", "2a", 0, 0, 0], ["O", "4h", 0, 0.2507, 0.5], ["O", "8l", 0, 0.2511, 0.1671]], "relaxed_in": "r²SCAN+U (U = 1 eV on uranium)", "before_relaxation": {"source": "a calculated one from the Alexandria database", "space_group": "Immm", "cell": {"a": 3.835, "b": 5.42, "c": 11.443}, "sites": [["U", "4i", 0, 0, 0.3344], ["Pu", "2a", 0, 0, 0], ["O", "4h", 0, 0.2406, 0.5], ["O", "8l", 0, 0.2546, 0.1705]]}}, "values": {"formation_energy_eV_per_atom": -3.69, "energy_above_hull_meV_per_atom": 5, "band_gap_eV": 0.14, "gap_is_direct": false, "least_direct_gap_eV": 0.36, "density_g_per_cm3": 11.15, "volume_Å3_per_atom": 13.5, "magnetic_order": "ferromagnetic", "kind_of_order_is_decided_in_this_method": true, "net_moment_μB_per_formula_unit": 8.0, "band_gap_with_spin_orbit_eV": 0.19, "dimensions_of_bonding": 3, "is_polar": false, "nearest_neighbours_Å": {"Pu–O": 2.36, "U–O": 2.36}, "neighbours": {"U": "8 O at 2.36 Å [UO₈ cube]", "Pu": "8 O (4 at 2.36 and 4 at 2.37 Å) [PuO₈ cube]", "O1": "2 U at 2.36 Å and 2 Pu at 2.36 Å", "O2": "3 U at 2.36 Å and 1 Pu at 2.37 Å"}, "shortest_distances_of_other_pairs_Å": {"U–U": 3.84, "U–Pu": 3.85, "Pu–Pu": 3.86}, "lowest_mixture_of_other_formulas": [{"formula": "UPuO4", "space_group": "R-3m", "share_of_atoms": 0.667, "formation_energy_eV_per_atom": -3.695, "structure_is_from": "Alexandria"}, {"formula": "UO2", "space_group": "Cmce", "share_of_atoms": 0.333, "formation_energy_eV_per_atom": -3.696, "structure_is_from": "our own calculations"}], "energy_above_that_mixture_meV_per_atom": 5}, "notes_on_the_results": {"notes": ["Through its 8 O, U shares edges with 7 U and 5 Pu. Through its 8 O, Pu shares edges with 10 U and 2 Pu.", "The formation energy is relative to uranium's fitted energy, distorted δ-Pu (not its usual form, antiferromagnetic in r²SCAN, unlike the real metal) and O₂'s fitted energy.", "The relaxed crystal is itself among the listed phases, one from Alexandria.", "An order of the f orbitals strains the crystal by up to 1.7% and shifts atoms by up to 0.04 Å, which is averaged out in the structure that is given. Before that averaging, U has 8 O at 2.30 to 2.42 Å.", "Occupations of the f shells' natural orbitals, out of 1 for each spin, with U = 1 eV on uranium: U, majority 0.95, 0.94, 0.16, 0.09, 0.07, 0.06 × 2 and minority 0.13, 0.06 × 2, 0.05, 0.04 × 2, 0.03. These 5f orbitals are found without spin–orbit coupling, which would mix them, so the real states are combinations of them.", "The electrons with a U may settle in several states, and this is the lowest that a search found in this cell. The orbitals with a U have less symmetry than the starting structure, and the atoms were free to follow. An order of f orbitals can distort a crystal far more here than it really does.", "The band gap is indirect, from a point near k = (0.38, 0.14, 0.93) to the zone-boundary point k = (0.5, 0.5, 0). Both edges of the gap belong to the majority spin. The least direct gap within one spin lies at the zone-boundary point k = (0.5, 0.5, 0). r²SCAN puts the filled 5f levels of plutonium too high and the empty ones too low, so the real gap may be much wider than r²SCAN's, as it was by 1.5 to 2 eV in our tests of three dioxides. Here k is in the reciprocal axes of the conventional cell.", "Spin–orbit coupling changes the gap by at most a third, and on average narrows the direct gaps by under a third of the least one, so the bands are taken not to be inverted by it."]}, "run_times": {"relaxation_and_ground_state": ["The learned potential PET-OMat, first guess at the structure, which DFT may not use (9 atoms): 8 s on 4 vCPUs (AMD EPYC).", "r²SCAN+U single point, 11 runs (9 atoms, spin-polarised): from 21 s (45 k-points, light settings) to 2.1 min (84 k-points) on 4 vCPUs (AMD EPYC), summing to 12 min.", "r²SCAN+U single point, 16 runs (spin-polarised): from 46 s (18 atoms, 64 k-points, light settings) to 2.8 min (36 atoms, 32 k-points, light settings) on 16 vCPUs (AMD EPYC), summing to 19 min.", "r²SCAN+U search for the lowest filling of the orbitals, 3 runs (9 atoms, spin-polarised, light settings): from 29 s (36 k-points) to 4.6 min (32 k-points) on 4 vCPUs (AMD EPYC), summing to 6.8 min.", "r²SCAN+U relaxation, 8 runs (spin-polarised): from 2.9 min (9 atoms, 360 k-points, 2 steps) to 15 min (18 atoms, 96 k-points, 14 steps) on 16 vCPUs (AMD EPYC), summing to 53 min.", "r²SCAN+U single point with band energies, 3 runs (9 atoms, 360 k-points, spin-polarised): from 85 s (bands at 15 k-points) to 1.8 min (bands at 518 k-points) on 16 vCPUs (AMD EPYC), summing to 4.7 min.", "r²SCAN+U single point with band energies (9 atoms, 112 k-points, bands at 22 k-points, spin-polarised): 90 s on 4 vCPUs (AMD EPYC).", "r²SCAN+U+SOC single point with band energies, with its SCF unconverged, 2 runs (9 atoms, 112 k-points): 3.5 min (with a search for the band edges over many further k-points) and 4.2 min (bands at 22 k-points) on 16 vCPUs (AMD EPYC).", "r²SCAN+U+SOC single point with band energies, 2 runs (9 atoms, 112 k-points): 5.2 min (bands at 22 k-points) and 7.0 min (with a search for the band edges over many further k-points) on 16 vCPUs (AMD EPYC).", "Together these used 27 vCPU-hours."]}}